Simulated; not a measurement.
{"formula": "Ce2I3Cl2", "space_group": "C2/m", "property": "effective masses", "method": {"name": "r²SCAN+U without spin–orbit coupling or phonons, as the bare bands' conductivity masses, averaged over each edge's carriers at 300 K", "program": "The DFT code and BoltzTraP2 26.3.1"}, "notes": ["A carrier's mass is the harmonic mean over directions.", "The distance to the next band is the least at one k-point, among the states within 0.1 eV of the edge.", "The masses are averaged over magnetic domains.", "Spin–orbit coupling on its heavy atoms can change the masses markedly.", "The moments are held in their order, which a real crystal may have lost at 300 K. Another order, even of nearly the same energy, can halve or double a heavy mass.", "Values are capped at 50 mₑ. A heavier mass is only rough, and the interpolation's noise can make it far too light.", "The calculated cell is nearly 2 copies of a smaller one. That folds the bands, so the next band can be the same one, brought from another wavevector.", "These masses can depend strongly on the U, and with the same U two codes differed by a quarter in one of our tests. Real carriers in such a crystal may hop as small polarons, which are left out.", "The remaining notes are on the crystal's structure and ground state.", "In our tests on UO₂, CeO₂ and CeF₃, the gap in r²SCAN+U was about 1 to 3 eV too narrow (against the measured gaps in Chen and Kaltsoyannis, J. Phys. Chem. C 126, 11426, 2022; Lukens et al., Chemical Science, 2023; and Itoh et al., Journal of Luminescence, 2009).", "r²SCAN+U can choose the wrong magnetic order, or give one to a crystal that really has none."], "caution": "Some of these results are doubtful; see the notes after them.", "values": {"electron_mass_mₑ": "over 50", "electron_masses_by_direction_mₑ": {"along b": "over 50", "at 8° from the normal to the bc plane": "over 50", "at 8° from c": "over 50"}, "electron_density_of_states_mass_mₑ": 19, "effective_density_of_conduction_states_at_300_K_per_cm3": 2.1e+21, "distance_to_the_next_conduction_band_of_its_spin_eV": 0.2, "hole_mass_mₑ": 35, "hole_masses_by_direction_mₑ": {"along a": 23, "along b": 23, "normal to the ab plane": "over 50"}, "hole_density_of_states_mass_mₑ": 16, "effective_density_of_valence_states_at_300_K_per_cm3": 1.6e+21, "distance_to_the_next_valence_band_of_its_spin_eV": 0.87}, "structure": {"cell": {"a": 14.405, "b": 4.364, "c": 8.359, "beta": 104.12}, "sites": [["Ce", "4i", 0.3189, 0, 0.7986], ["I", "2a", 0, 0, 0], ["I", "4i", 0.1308, 0, 0.4649], ["Cl", "4i", 0.3045, 0, 0.1509]], "relaxed_in": "r²SCAN+U (U = 1 eV on Ce)", "starting_structure": "a calculated one from the Alexandria database"}, "ground_state": {"method": "r²SCAN+U", "program": "dft", "energy_above_hull_meV_per_atom": 15, "magnetic_order": "antiferromagnetic", "kind_of_order_is_decided_in_this_method": false}, "notes_on_the_results": {"notes": ["Electrons: 230 mₑ along b, 280 at 8° from the normal to the bc plane and 680 at 8° from c, with a harmonic mean of 320. Their density-of-states mass, with all bands and valleys, is 19.1 mₑ. At the edge's own wavevector, the next band of its spin lies 0.58 eV higher. Among the states within 0.1 eV of the edge, that vertical distance falls to about 0.20 eV.", "Holes: 23.2 mₑ along a, 23.2 along b and 2100 normal to the ab plane, with a harmonic mean of 34.6. Their density-of-states mass, with all bands and valleys, is 15.6 mₑ. At the edge's own wavevector, the next band of its spin lies 0.95 eV lower. Among the states within 0.1 eV of the edge, that vertical distance falls to about 0.87 eV.", "The gap of these bands, 0.23 eV, is well under HSE06's, 0.97, so their edges may be other states than the real ones, or have other shapes.", "The conduction band may be cerium's 4f, which r²SCAN misplaces.", "The remaining notes are on the crystal's structure and ground state.", "The magnetic order is undecided, since the lowest states are too close to rank with confidence.", "The gap depends on the order: in r²SCAN+U and on the same k-points, another state, with a net moment of 3.0 μB per formula unit, has a gap that is 0.08 eV narrower.", "A distortion to a lower symmetry shifts atoms by up to 0.08 Å, which is averaged out in the structure that is given."], "on_the_method": {"known_error": "We have no test on magnets or on bands as narrow as its electrons' and holes', whose masses depend strongly on the functional and the U, and whose real carriers often hop as small polarons."}}, "run_times": {"this_property": ["r²SCAN+U single point with band energies, 5 runs (14 atoms, 80 k-points, spin-polarised): from 45 min to 55 min (both of those: bands at 320 k-points) on 16 vCPUs (Intel Xeon), summing to 4.1 h.", "BoltzTraP2, band interpolation and Boltzmann transport (14 atoms, 6 bands, 132 irreducible k-points): 2 s on 4 vCPUs (Intel Xeon).", "Together these used 66 vCPU-hours."]}}